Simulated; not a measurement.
{"formula": "BaCuTeF", "space_group": "P4/nmm", "property": "the gap and the moments in a hybrid functional", "method": {"name": "a hybrid functional, starting from the crystal as relaxed in r²SCAN", "program": "dft", "settings": {"hybrid": "PBE0"}, "run_in": "PBE0", "as_run": ["The DFT code calculated the crystal as relaxed in r²SCAN, with no atom moved, in PBE0, which has 25% exact exchange at every range, with the rest of exchange and correlation from PBE."], "in_general": "Bands and any moments are made self-consistent in the hybrid from the ground state's magnetic order, with atoms held and without spin–orbit coupling. The less a crystal screens, the more exact exchange it needs. In our tests against 125 nonmagnetic solids' measured gaps, HSE06 was mostly nearer where PBE0 gave under 5 eV, which averaged 0.5 too wide. PBE0 was nearer above. Beyond 6.5 eV both fell short. The DFT code gives the levels and the moments, and our own scripts find the band edges among them.", "caveats": ["Spin–orbit coupling, which is left out, may narrow this gap. In our tests on 257 tellurides, pooled over methods from PBE and r²SCAN to hybrids and G₀W₀, it took 0.2 eV off the gap in the median, and up to 0.6."]}, "notes": ["The DFT code calculated the crystal as relaxed in r²SCAN, with no atom moved, in PBE0, which has 25% exact exchange at every range, with the rest of exchange and correlation from PBE."], "structure": {"origin_choice": 2, "cell": {"a": 4.422, "c": 9.415}, "sites": [["Ba", "2c", 0.25, 0.25, 0.3433], ["Cu", "2a", 0.75, 0.25, 0], ["Te", "2c", 0.25, 0.25, 0.8401], ["F", "2b", 0.75, 0.25, 0.5]], "relaxed_in": "r²SCAN", "starting_structure": "a calculated one from the Materials Project"}, "values": {"band_gap_by_PBE0_in_eV": 2.6}, "notes_on_the_results": {"notes": ["Band gap (PBE0): 2.60 eV, direct, at Γ. Spin–orbit coupling, which is left out, may narrow this gap. In our tests on 257 tellurides, pooled over methods from PBE and r²SCAN to hybrids and G₀W₀, it took 0.2 eV off the gap in the median, and up to 0.6. r²SCAN's own gap is 1.23 eV, and direct."]}, "run_times": {"this_calculation": ["PBE0 single point (8 atoms, 72 k-points): 23 s on 16 vCPUs (AMD EPYC)."]}}